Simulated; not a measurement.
{"film": "amorphous In–Ga–Zn oxide (In:Ga:Zn = 1:1:2)", "defect": "an added water molecule", "series": "Water molecules in amorphous In–Ga–Zn oxide (In:Ga:Zn = 1:1:2), from site to site", "method": "Plane-wave PAW DFT in our DFT code, at the one k-point (¼, ¼, ¼) and at the film's own fixed lattice. r²SCAN found the structures, with the middle of a smooth cutoff at 330 eV in the searches and then at 540 eV. HSE06, DD-PBE0 and HISS are single points at those structures, at 510 eV. DD-PBE0 has 1/ε∞ = 0.28 of exact exchange, by the film's calculated ε∞, and HISS is a double range-separated hybrid. An even number of electrons was relaxed without spin, and then tested for a lower magnetic state in r²SCAN, but not in the hybrids. \"HSE06, relaxed\" is no single point, but has each structure converged again in HSE06. At each charge DFT relaxed starting structures about the site. Where a first round of those gave a form of the wanted sort, with an even number of electrons, a learned potential proposed more. The lowest form of that sort was taken, which needn't be the lowest in the cell. Where hops were searched, it then settled, step by step, into any lower minimum that it reaches with its charge kept, either over less than 0.2 eV or, if that minimum is no hop away, by a way no higher than its lowest hop. The film wasn't annealed about it. Only the neutral molecule was searched, whole or split into two hydroxyls. For those, each H in turn was also tried on every O within 6 Å of the chosen one, so they needn't be neighbours. The first starts lay within about 3.5 Å of the chosen O, and were followed wherever they relaxed to. No dispersion correction was added, which would lower a molecule's energy in the film. Its turning and rattling are treated as harmonic vibrations, which is crude in a wide void. A formation energy counts from the free molecule at rest. The edges are from a 2×2×2 mesh through Γ. Electrons that spread over more than a quarter of the atoms are the band's, and give no value. Atoms' charges and spins, lengths and harmonic wavenumbers are r²SCAN's, the last with all but the defect's own atoms held. A free energy adds the ideal gases, those atoms' modes and an O₂'s spin states, less the chosen O's three modes for each O of the film that those atoms include or replace, and no other change in the film's vibrations or edges. To see whether the glass itself had relaxed, each of r²SCAN's forms was undone and relaxed, which can miss a gain. A form one hop away wasn't, and may include one. It's the end of a hop that was recorded, and others may end lower. In, Ga and Zn count as bonded to O, F or N within 2.65, 2.35 and 2.5 Å, and to Cl within 0.35 more. Two anions are bonded within 2.1 Å, or 2.3 with Cl. A metal's count of O leaves out an added O₂. Its bond to O is broken or made if it passes that length by 0.15 Å on both sides. Coordinates are in Å from the middle of the defect's anions, or from the O that has most of a lone hole, as are a form's distances to the chosen site and to other forms. The film's change leaves out any atom that is added or taken out, with its bonds.", "film's_making": "The film is modelled by 8 cubic, periodic and stoichiometric cells of 162 atoms, with no surface and no hydrogen of their own. A learned potential cooled each from a melt, at 30 K/ps from 1,900 to 700 K, at no pressure. Most compositions were cooled more slowly, but those like this one then tend to crystallise. r²SCAN relaxed the cells to zero pressure, though a cube keeps a shear stress of about 1 GPa, and aged them: it put a vacancy (neutral, and +2) or a proton at each O, or a hydride beside each metal atom, relaxed, undid that and relaxed again, and kept any form that was over 0.04 eV lower with no O–O or metal–metal bond. A wider search can still find lower ones. A sputtered or ALD film isn't made so, and its structure may differ.", "known_errors": "At 30 sites of ten such defects in three compositions, r²SCAN's search was repeated with up to twice the starts and other random shakes. Of their 55 forms, 51 kept their energy within 0.05 eV. The other four differed by 0.3 to 0.5 eV (20 to 35% of r²SCAN's mean gap), two each way, so a search can miss a lower form. In cells four times as large, relaxed again in r²SCAN at the lower cutoff and with no new search, 55 formation energies moved by 0.13 eV, and 39 levels by 0.12 (root mean squares; both about 9% of that gap). Those of charged added O, of two holes and of two trapped electrons moved by up to 0.5. At the same structures, 16 r²SCAN levels differed in VASP by 0.04 eV, and 47 formation energies by 0.08 (root mean squares; 3 and 6% of that gap).", "lab_check": "No energy or level of this defect in an amorphous film was compared with a measurement, so those and their trends with composition are unchecked. In crystals, the enthalpies of making Zn(OH)₂, GaOOH and In(OH)₃ from their metals' oxides and water vapour were compared with measured ones, at 298 K and with r²SCAN's harmonic modes. HSE06's were 20% off (0.14 eV for each H₂O; a root mean square), within our bar of 0.2 eV, DD-PBE0's 19%, HISS's 18% and r²SCAN's 6%. HSE06's changes between metals were off by 97% of the measured changes (0.2 eV), which misses our bar of 50%, mostly as it binds GaOOH's water too weakly. The other hybrids' were about as far off, and r²SCAN's by 25%.", "cell": {"atoms": "In18 Ga18 Zn36 O90", "side_Å": 12.8, "film's_density_g/cm³": 5.67}, "site": "cell 6, site 84, an O that was chosen beside its cell's widest void", "cell's_gap_eV": {"r²SCAN": 1.37, "HSE06": 2.51, "DD-PBE0": 3.5, "HISS": 3.43, "HSE06, relaxed": 2.55}, "charges": [{"charge": "0", "starting_structures": "173", "it_is": "two hydroxyls", "its_anions": [{"atom": "O", "its_metals_(and_how_many_O_each_has)": "Zn at 1.94 Å (4 O), Zn at 2.00 Å (4 O), In at 2.35 Å (6 O)", "Bader_charge_e": -1.27}, {"atom": "O", "its_metals_(and_how_many_O_each_has)": "Zn at 2.05 Å (4 O), In at 2.21 Å (5 O)", "Bader_charge_e": -1.23}], "hydrogen": [{"nearest_O_Å": 0.967, "next_O_Å": 2.52, "between_those_O_Å": 2.89, "nearest_O's_metals": "Zn at 2.05 Å (4 O), In at 2.21 Å (5 O)", "other_H_Å": 7.928, "Bader_charge_e": 0.55}, {"nearest_O_Å": 0.994, "next_O_Å": 1.74, "between_those_O_Å": 2.73, "nearest_O's_metals": "Zn at 1.94 Å (4 O), Zn at 2.00 Å (4 O), In at 2.35 Å (6 O)", "other_H_Å": 7.928, "Bader_charge_e": 0.62}], "from_the_chosen_site_Å": 5.1, "film's_change": {"furthest_move": "Zn by 1.00 Å", "move_over_0.5_Å": "3 Zn, 4 O and 1 In", "bonds_broken": "2 In–O and 4 Zn–O", "bonds_made": "2 In–O and 2 Zn–O"}, "atoms_within_3.5_Å_xyz": "Zn -0.61 0.39 -0.42; O 0.35 -1.52 -0.39; O 1.17 1.29 -0.18; In 2.01 -0.47 0.69; O -2.14 -0.83 0.28; O 0.61 -0.52 2.30; O -1.32 2.28 0.26; Ga -1.13 -2.42 0.31; O -1.72 0.82 -2.03; Zn 0.41 2.57 1.16; Zn 1.45 -1.84 -1.95; O 1.32 0.05 -2.86; Zn -0.66 -0.19 -3.28; Ga -3.27 0.33 -0.93", "its_own_atoms'_wavenumbers_cm⁻¹": [3739, 3156, 1083, 1030, 868, 568, 439, 401, 388, 311, 276, 198], "formation_energy_eV": {"r²SCAN": -1.7, "HSE06": -1.45, "DD-PBE0": -1.48, "HISS": -1.62, "HSE06, relaxed": -1.46}, "to_add_for_a_free_energy_eV": {"against": "0.01 bar of H₂O"}, "lowest_form_of_the_other_sort": {"it_is": "a whole molecule", "its_anions": [{"atom": "O", "its_metals_(and_how_many_O_each_has)": "In at 2.35 Å (5 O)", "Bader_charge_e": -1.24}], "hydrogen": [{"nearest_O_Å": 1.047, "next_O_Å": 1.5, "between_those_O_Å": 2.54, "nearest_O's_metals": "In at 2.35 Å (5 O)", "other_H_Å": 1.59, "Bader_charge_e": 0.64}, {"nearest_O_Å": 0.969, "next_O_Å": 2.61, "between_those_O_Å": 3.56, "nearest_O's_metals": "In at 2.35 Å (5 O)", "other_H_Å": 1.59, "Bader_charge_e": 0.58}], "from_the_chosen_site_Å": 2.57, "film's_change": {"furthest_move": "O by 0.95 Å", "move_over_0.5_Å": "3 O and 2 Zn", "bonds_broken": "1 In–O and 2 Zn–O", "bonds_made": "2 In–O and 2 Zn–O"}, "atoms_within_3.5_Å_xyz": "O 0.00 0.00 0.00; H 0.21 -0.72 -0.62; H -0.02 0.86 -0.60; In -2.04 -0.69 0.93; O -0.01 2.18 -1.30; O -2.49 -1.19 -1.00; Zn 2.47 0.49 1.57; Zn 0.61 3.01 0.33; O -0.97 -1.42 2.59; O 1.26 0.75 3.05; O 2.42 2.32 0.69", "its_own_atoms'_wavenumbers_cm⁻¹": [3703, 2235, 1665, 1085, 754, 485, 305, 179, 130], "formation_energy_eV": {"r²SCAN": -0.81, "HSE06": -0.48, "DD-PBE0": -0.49, "HISS": -0.53, "HSE06, relaxed": -0.49}, "to_add_for_a_free_energy_eV": {"against": "0.01 bar of H₂O", "100 °C": 0.78}}}], "two_hydroxyls_over_the_whole_molecule_eV": {"r²SCAN": -0.89, "HSE06": -0.97, "DD-PBE0": -0.99, "HISS": -1.09, "HSE06, relaxed": -0.97}, "notes": ["At charge 0, the film doesn't go back once the defect is undone, but in r²SCAN stays 0.14 eV over where it began.", "In the form of the other sort, the film doesn't go back once the defect is undone, but in r²SCAN stays 0.14 eV over where it began."], "note_on_the_runs": "A run of rough relaxations has up to four, with the time of all and the steps of the longest.", "run_times": ["rough r²SCAN relaxations of a search, in our DFT code, 47 runs (162 to 165 atoms): 280 to 2,933 s each on 4 vCPUs (AMD EPYC, Intel Xeon).", "relaxations with a learned potential, and not DFT (165 atoms): 5 s on one shared H100.", "r²SCAN relaxation and single point, in our DFT code, 4 runs (162 to 165 atoms): 160 to 343 s each on 8 vCPUs (AMD EPYC, Intel Xeon).", "single points in HSE06, DD-PBE0, HISS, with the search for lower states, in our DFT code, 2 runs (165 atoms): 61 to 70 s each on one H100.", "HSE06 relaxation and single point, in our DFT code, 2 runs (165 atoms): 25 to 27 s each on one H100.", "r²SCAN force constants by finite differences, in our DFT code, 3 runs (162 to 165 atoms): 487 to 2,154 s each on 8 vCPUs (Intel Xeon).", "the molecule H₂O in each method, with its modes, in our DFT code (3 atoms): 178 s on 8 vCPUs (AMD EPYC).", "rough r²SCAN relaxations of a search, in our DFT code (162 atoms): 96 s on 8 vCPUs (Intel Xeon).", "r²SCAN relaxation and single point, in our DFT code (162 atoms): 12 s on one H200.", "single points in HSE06, DD-PBE0, HISS, with the search for lower states, in our DFT code (162 atoms): 47 s on one H200.", "HSE06 relaxation and single point, in our DFT code (162 atoms): 20 s on one H200.", "single points in r²SCAN, HSE06, DD-PBE0, HISS, with the search for lower states, in our DFT code (162 atoms): 113 s on one H200.", "single points in HSE06, with the search for lower states, in our DFT code (162 atoms): 34 s on one H200."]}